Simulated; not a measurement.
{"formula": "CaGaO(BO3)", "space_group": "Ccc2", "property": "effective masses", "method": {"name": "r²SCAN without spin–orbit coupling or phonons, as the bare bands' conductivity masses, averaged over each edge's carriers at 300 K", "program": "The DFT code and BoltzTraP2 26.3.1", "known_error": "We have no test on bands as narrow as its holes', whose masses depend strongly on the functional, and whose real carriers often hop as small polarons, while in our tests the electrons' masses of 12 semiconductors were 8% off HSE06's."}, "notes": ["A carrier's mass is the harmonic mean over directions.", "The distance to the next band is the least at one k-point, among the states within 0.1 eV of the edge.", "Coordinates of k are in the reciprocal axes of the conventional cell.", "The remaining notes are on the crystal's structure and ground state.", "The gap in r²SCAN is typically 20 to 30% too narrow, by our tests."], "values": {"electron_mass_mₑ": 0.52, "electron_masses_by_direction_mₑ": {"along c": 0.47, "along b": 0.55, "along a": 0.56}, "electron_density_of_states_mass_mₑ": 0.52, "effective_density_of_conduction_states_at_300_K_per_cm3": 9.4e+18, "conduction_bottom_at": "Γ", "distance_to_the_next_conduction_band_eV": 1.85, "hole_mass_mₑ": 17, "hole_masses_by_direction_mₑ": {"along c": 9.2, "along a": 23, "along b": 40}, "hole_density_of_states_mass_mₑ": 20, "effective_density_of_valence_states_at_300_K_per_cm3": 2.3e+21, "valence_top_at": "near k = (0, 0.13, 0.43)", "distance_to_the_next_valence_band_eV": 0.0}, "structure": {"cell": {"a": 8.302, "b": 15.485, "c": 5.846}, "sites": [["Ca", "8d", 0.1421, 0.0909, 0], ["Ga", "8d", 0.0178, 0.2941, 0.2731], ["B", "8d", 0.24, 0.3917, 0.5401], ["O", "8d", 0.0368, 0.2288, 0.0182], ["O", "8d", 0.129, 0.0569, 0.5735], ["O", "8d", 0.1528, 0.3701, 0.7333], ["O", "8d", 0.1971, 0.3641, 0.3229]], "relaxed_in": "r²SCAN", "starting_structure": "a measured one from the Crystallography Open Database"}, "ground_state": {"method": "r²SCAN", "program": "dft", "energy_above_hull_meV_per_atom": 10, "magnetic_order": "none"}, "run_times": {"this_property": ["r²SCAN single point with band energies, 5 runs (28 atoms, 24 k-points): from 29 s (bands at 36 k-points) to 1.8 min (bands at 213 k-points) on 16 vCPUs, summing to 5.2 min.", "r²SCAN single point with band energies (28 atoms, 24 k-points, bands at 1 k-point): 18 s on 4 vCPUs (AMD EPYC).", "BoltzTraP2, band interpolation and Boltzmann transport (28 atoms, 8 bands, 389 irreducible k-points): 6 s on 4 vCPUs (AMD EPYC).", "Together these used 85 vCPU-minutes."]}}